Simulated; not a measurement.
{"formula": "KDy2Cl7", "space_group": "P2_1/c", "property": "refractive index and optical absorption", "method": {"name": "r²SCAN+rVV10 by independent particles, moved to HSE06's gap, without excitons, local fields, phonons or spin–orbit coupling", "program": "our DFT code", "known_error": "We have no test with 4f electrons held in the core, and in our tests on 54 other crystals with direct gaps over 1.2 eV, it missed the refractive index measured below the gap by 3% on average."}, "notes": ["The 4f electrons of Dy are held in the core, so every transition from or to them is missing, and the real crystal can absorb light below these onsets.", "The onsets rest on HSE06's gap, which is too narrow in such halides, and leave out excitons, which lower a real edge and so take back part of that error. In our tests on five, that gap lay from 1.5 eV under the measured edge of absorption to 0.3 above it.", "The remaining notes are on the crystal's structure and ground state.", "Dy is calculated as trivalent, with its 4f electrons held in the core, so their moment and levels are left out. Its PAW file is pslibrary's, regenerated with an added f projector that was set by agreement with VASP.", "The gap in r²SCAN+rVV10 is usually too narrow, but the 4f levels that are left out, above all Pr's and Tb's, can really lie inside a wide gap, and make the real one narrower still."], "structure": {"cell": {"a": 6.821, "b": 12.524, "c": 12.46, "beta": 89.74}, "sites": [["K", "4e", 0.1987, 0.2094, 0.4591], ["Dy", "4e", 0.2128, 0.5366, 0.2624], ["Dy", "4e", 0.2903, 0.6611, 0.7535], ["Cl", "4e", -0.0068, 0.7087, 0.3198], ["Cl", "4e", 0.0437, 0.5706, 0.6134], ["Cl", "4e", 0.0783, 0.522, 0.8718], ["Cl", "4e", 0.2638, 0.6847, 0.0995], ["Cl", "4e", 0.4369, 0.0667, 0.6215], ["Cl", "4e", 0.4401, 0.0916, 0.885], ["Cl", "4e", 0.4849, 0.6715, 0.335]], "relaxed_in": "r²SCAN+rVV10", "starting_structure": "a calculated one from the Materials Project"}, "values": {"refractive_index_at_long_wavelengths": 1.77, "electronic_permittivity": 3.13, "refractive_index_at_589_nm": 1.8, "refractive_index_at_589_nm_by_polarisation": {"nearly perpendicular to the ab plane": 1.78, "along b": 1.81, "at 5° from a": 1.81}, "birefringence_at_long_wavelengths": 0.03, "birefringence_at_589_nm": 0.033, "abbe_number": 42, "onset_of_direct_absorption_at_1_per_μm_eV": 6.0, "onset_above_band_gap_eV": 0.15, "onset_of_direct_absorption_at_10_per_μm_eV": 6.5, "direct_absorption_at_589_nm_per_μm": 0, "efficiency_of_an_ideal_solar_cell_0.5_μm_thick_by_direct_absorption_percent": 0.0}, "ground_state": {"method": "r²SCAN+rVV10", "program": "our DFT code", "energy_above_hull_meV_per_atom": 0, "magnetic_order_without_4f_moments": "none"}, "notes_on_the_results": {"notes": ["Every transition is moved up by 0.90 eV, which makes the least direct gap 5.85 eV, as in HSE06. That is also its band gap.", "The transition across r²SCAN+rVV10's least direct gap, at Γ, is forbidden or nearly so: its Kane energy 2|p|²/m is under 0.01 eV. The first transition at that point whose mean Kane energy is 1 eV or more lies 0.85 eV higher.", "Some polarisation reaches 1 per μm at 5.97 eV, and at 6.10 eV all of them do, a spread of 0.14 eV. The first polarisation lies along b and the last at 39° from a, 90° apart.", "Up to 13 eV, the mean ε₂, smoothed by 0.1 eV, has a peak of 5.8 at 8.9 eV."]}, "run_times": {"this_property": ["Our DFT code, HSE06 single point with band energies (40 atoms, 6 k-points, bands at 6 k-points): 7.1 min on 32 vCPUs (AMD EPYC).", "Our DFT code, r²SCAN+rVV10 single point with independent-particle optics (40 atoms, 16 k-points, 390 bands, k·p interpolation between the k-points): 1.7 min on 16 vCPUs (AMD EPYC).", "Our DFT code, r²SCAN+rVV10 single point with independent-particle optics (40 atoms, 16 k-points, 1 k-point for the optics, 146 empty bands): 56 s on 16 vCPUs (AMD EPYC).", "Together these used 4.5 vCPU-hours."]}}